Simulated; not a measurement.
{"material": "Al(001) on Al₂O₃(01−12) (corundum structure)", "family": "metal films on oxides and halides", "design": {"metal": "Al(001)", "substrate": "Al2O3(01-12)"}, "interface": "Al(001) on Al₂O₃(01−12) (corundum structure)", "metal_structure": "fcc", "model": "A clean film on a clean face, at 0 K. It is strained to a common cell with at least six of its atoms to a layer, and never to a smaller one or a multiple of that, even where the two lattices match, so it usually meets the face at many different sites. The work of adhesion is the work to part them, or twice the metal's surface energy if that is less. The contact angle follows from it by the Young–Dupré equation.", "method": "r²SCAN+rVV10 with PAW at 450 eV, in the DFT code. The learned potential PET-MAD searched for the face's reconstruction and the film's placing, and DFT relaxed the lowest that it found, with the ceramic's lower half held and the film's outer layers rigid. There is no dipole correction. Each material's crystal and surface energy, and an insulator's band edges, were calculated once beforehand, and aren't among this design's timed runs.", "check_against_measurements": {"summary": "The work of adhesion was compared with published wetting, mostly read at second hand (Harding 1970, Ogino 1973, Li 1992, Gladkikh 2015, and others). Nearly all is of liquid drops, whose works were divided by 0.78, the median ratio of the liquids' measured tensions to the calculated surface energies. On 46 pairs, changes were 0.73 J/m² off, against 0.84 for predicting none, but changes of substrate alone were no better than predicting none, and Fe, Co and Ni on silica came out about 1 J/m² too low. So the least change is supported only for a change of metal. A single contact angle, fitted to all pairs, does better, at 0.60. Pairs that reacted in the laboratory were left out, though some are allowed here, such as Ti on MgO. The angle was not scored, and the height and the barrier are unchecked. Three pairs that were found later, on Y₂O₃ and BaTiO₃, were missed by 0.4 to 0.6 J/m², and leave those figures nearly as they are. Only 16 of the listed crystals were compared, so the rest are unchecked, as are films of Sb, Bi and compounds.", "properties": {"work of adhesion": {"bar": "missed, with an error in a change of 0.73 J/m² where at most 0.45 was allowed, and 73% of signs right where 80% were needed", "least_change_taken_as_resolved": "0.8 J/m²"}}, "failed": {"a work of adhesion's change between two substrates": "an error in a change of 0.68 J/m², against a bar of 0.45 and 0.60 for predicting no change"}}, "known_limit": "The work to part is the strained film's, while the metal's surface energy is the unstrained one. The contact angle, the cap on the work of adhesion and any interface energy therefore mix the two, and may be biased where the strain changes the film's area by over 5%, as it does in this cell. The size of that bias wasn't calculated.", "caution": "Some of these results are doubtful; see the notes after them.", "work_of_adhesion_J_per_m2": 0.99, "work_to_part_J_per_m2": 0.99, "work_to_part_before_sides_relax_J_per_m2": 1.79, "work_to_part_by_PET_MAD_J_per_m2": 0.71, "given_back_as_sides_relax_J_per_m2": {"film": 0.35, "ceramic": 0.45}, "contact_angle_degrees": 100, "metal_surface_energy_J_per_m2": 1.2, "ceramic_surface_energy_mean_of_both_faces_J_per_m2": 2.17, "first_layer_above_highest_ceramic_atom_angstrom": 2.09, "first_layer_to_nearest_ceramic_atom": {"Al–O": {"least_angstrom": 1.84, "mean_angstrom": 2.61, "film_atoms": 13, "film_atoms_near_the_least": 6, "near_means_within_angstrom": 0.35}, "Al–Al": {"least_angstrom": 2.74, "mean_angstrom": 2.88, "film_atoms": 13, "film_atoms_near_the_least": 13, "near_means_within_angstrom": 0.35}}, "in_the_top_angstrom_of_a_cell_of_the_bare_face": "4 O and 2 Al", "area_angstrom2": 97.3, "film_principal_strains": [0.0069, -0.0656], "angle_as_laid_between_film_shortest_in_plane_bond_and_face_shortest_repeat_degrees": 35.7, "k_mesh": [3, 3, 1], "electron_barrier_with_HSE06_edges_eV": 3.32, "ceramic_HSE06_gap_on_its_mesh_eV": 8.16, "barrier_range_over_the_middle_atoms_eV": 0.24, "barrier_definition": "The bulk's HSE06 conduction edge, lined up on the electrostatic potential at the slab's middle atoms, less the slab's r²SCAN+rVV10 Fermi level. The range is the span of those atoms' line-ups. That span is between single sites of a thin, relaxed slab, and isn't the mean's error. In 173 test designs the innermost atoms alone moved the mean by at most about 0.25 eV.", "bulk_HSE06_and_r2SCAN_edges_seconds_on_16_CPUs": 27, "structure_relaxed_by_PET_MAD": {"cell_angstrom": [[9.504, 0.0, 0.0], [0.0, 10.241, 0.0], [0.0, 0.0, 28.646]], "elements": ["O", "O", "O", "O", "O", "O", "O", "O", "Al", "Al", "Al", "Al", "Al", "Al", "Al", "Al", "O", "O", "O", "O", "O", "O", "O", "O", "Al", "Al", "Al", "Al", "Al", "Al", "Al", "Al", "O", "O", "O", "O", "O", "O", "O", "O", "O", "O", "O", "O", "O", "O", "O", "O", "Al", "Al", "Al", "Al", "Al", "Al", "Al", "Al", "O", "O", "O", "O", "O", "O", "O", "O", "Al", "Al", "Al", "Al", "Al", "Al", "Al", "Al", "O", "O", "O", "O", "O", "O", "O", "O", "O", "O", "O", "O", "O", "O", "O", "O", "Al", "Al", "Al", "Al", "Al", "Al", "Al", "Al", "O", "O", "O", "O", "O", "O", "O", "O", "Al", "Al", "Al", "Al", "Al", "Al", "Al", "Al", "O", "O", "O", "O", "O", "O", "O", "O", "Al", "Al", "Al", "Al", "Al", "Al", "Al", "Al", "Al", "Al", "Al", "Al", "Al", "Al", "Al", "Al", "Al", "Al", "Al", "Al", "Al", "Al", "Al", "Al", "Al", "Al", "Al", "Al", "Al", "Al", "Al", "Al", "Al", "Al", "Al", "Al", "Al", "Al", "Al", "Al", "Al", "Al", "Al", "Al", "Al", "Al", "Al", "Al", "Al", "Al", "Al", "Al"], "positions_angstrom": [[1.61, 4.013, 5.5], [1.61, 9.134, 5.5], [6.362, 4.013, 5.5], [6.362, 9.134, 5.5], [0.765, 1.453, 5.5], [0.765, 6.573, 5.5], [5.517, 1.453, 5.5], [5.517, 6.573, 5.5], [2.241, 0.559, 5.905], [2.241, 5.68, 5.905], [6.993, 0.559, 5.905], [6.993, 5.68, 5.905], [0.134, 3.12, 5.905], [0.134, 8.24, 5.905], [4.886, 3.12, 5.905], [4.886, 8.24, 5.905], [3.822, 4.595, 6.42], [3.822, 9.716, 6.42], [8.574, 4.595, 6.42], [8.574, 9.716, 6.42], [3.305, 2.035, 6.42], [3.305, 7.155, 6.42], [8.057, 2.035, 6.42], [8.057, 7.155, 6.42], [2.391, 3.477, 7.186], [2.391, 8.597, 7.186], [7.143, 3.477, 7.186], [7.143, 8.597, 7.186], [9.488, 0.916, 7.186], [9.488, 6.037, 7.186], [4.736, 0.916, 7.186], [4.736, 6.037, 7.186], [1.642, 0.176, 7.635], [1.642, 5.297, 7.635], [6.394, 0.176, 7.635], [6.394, 5.297, 7.635], [0.733, 2.736, 7.635], [0.733, 7.857, 7.635], [5.485, 2.736, 7.635], [5.485, 7.857, 7.635], [4.014, 1.002, 8.912], [4.014, 6.122, 8.912], [8.766, 1.002, 8.912], [8.766, 6.122, 8.912], [3.113, 3.562, 8.912], [3.113, 8.683, 8.912], [7.866, 3.562, 8.912], [7.866, 8.683, 8.912], [0.002, 2.791, 9.304], [0.002, 7.911, 9.304], [4.754, 2.791, 9.304], [4.754, 7.911, 9.304], [2.374, 0.23, 9.304], [2.374, 5.351, 9.304], [7.126, 0.23, 9.304], [7.126, 5.351, 9.304], [1.456, 1.672, 9.998], [1.456, 6.793, 9.998], [6.208, 1.672, 9.998], [6.208, 6.793, 9.998], [0.92, 4.233, 9.998], [0.92, 9.353, 9.998], [5.672, 4.233, 9.998], [5.672, 9.353, 9.998], [0.004, 0.56, 10.692], [0.002, 5.673, 10.693], [4.751, 0.558, 10.68], [4.753, 5.673, 10.686], [2.374, 3.119, 10.701], [2.374, 8.241, 10.685], [7.128, 3.115, 10.687], [7.128, 8.236, 10.675], [4.01, 2.348, 11.082], [4.004, 7.462, 11.069], [8.78, 2.35, 11.076], [8.779, 7.468, 11.064], [3.112, 4.906, 11.091], [3.111, 10.028, 11.079], [7.861, 4.911, 11.082], [7.861, 10.034, 11.074], [1.663, 3.2, 12.438], [1.679, 8.322, 12.414], [6.408, 3.167, 12.372], [6.385, 8.28, 12.355], [0.735, 0.644, 12.417], [0.745, 5.762, 12.416], [5.456, 0.635, 12.384], [5.458, 5.781, 12.411], [2.394, 4.99, 12.797], [2.382, 10.113, 12.777], [7.093, 4.995, 12.776], [7.106, 10.156, 12.759], [9.511, 2.44, 12.773], [9.537, 7.552, 12.738], [4.765, 2.413, 12.774], [4.742, 7.522, 12.745], [3.819, 3.844, 13.573], [3.834, 8.946, 13.543], [8.611, 3.866, 13.533], [8.606, 8.976, 13.469], [3.311, 1.278, 13.565], [3.344, 6.413, 13.59], [8.068, 1.324, 13.533], [8.06, 6.445, 13.513], [2.382, 2.758, 14.228], [2.394, 7.899, 14.231], [7.129, 2.836, 14.202], [7.116, 7.957, 14.062], [-0.016, 0.204, 14.178], [-0.03, 5.359, 14.203], [4.822, 0.14, 14.203], [4.827, 5.297, 14.276], [1.604, 4.54, 14.582], [1.613, 9.638, 14.564], [6.401, 4.491, 14.435], [6.429, 9.603, 14.424], [0.742, 1.955, 14.558], [0.73, 7.115, 14.499], [5.543, 1.919, 14.508], [5.637, 7.065, 14.648], [9.834, 2.01, 16.399], [2.936, 2.327, 17.046], [1.787, 4.707, 16.441], [7.479, 3.038, 17.065], [4.575, 4.774, 17.043], [2.852, 7.201, 16.95], [0.26, 7.549, 16.253], [8.588, 5.403, 16.991], [5.534, 7.245, 16.493], [4.309, 9.671, 16.894], [1.694, -0.41, 16.486], [8.304, 9.826, 16.831], [5.346, 1.836, 16.324], [0.178, -0.322, 19.118], [3.888, 0.674, 19.148], [1.532, 2.07, 19.179], [7.498, 1.246, 19.033], [5.35, 2.959, 19.005], [3.004, 4.408, 19.116], [0.966, 6.141, 18.911], [8.969, 3.746, 19.141], [6.702, 5.3, 18.916], [4.496, 6.796, 19.112], [2.439, 8.555, 19.126], [8.204, 7.58, 18.793], [6.045, 9.137, 18.87], [9.304, 1.755, 21.151], [3.455, 2.543, 21.151], [1.262, 4.119, 21.151], [7.11, 3.331, 21.151], [4.917, 4.906, 21.151], [2.724, 6.482, 21.151], [0.53, 8.057, 21.151], [8.572, 5.694, 21.151], [6.379, 7.27, 21.151], [4.186, 8.845, 21.151], [1.993, 0.18, 21.151], [7.841, 9.633, 21.151], [5.648, 0.968, 21.151], [0.165, -0.214, 23.146], [3.82, 0.574, 23.146], [1.627, 2.149, 23.146], [7.476, 1.361, 23.146], [5.282, 2.937, 23.146], [3.089, 4.512, 23.146], [0.896, 6.088, 23.146], [8.938, 3.725, 23.146], [6.745, 5.3, 23.146], [4.551, 6.876, 23.146], [2.358, 8.451, 23.146], [8.207, 7.664, 23.146], [6.014, 9.239, 23.146]]}, "structure_relaxed_by_DFT": {"cell_angstrom": [[9.504, 0.0, 0.0], [0.0, 10.241, 0.0], [0.0, 0.0, 28.646]], "elements": ["O", "O", "O", "O", "O", "O", "O", "O", "Al", "Al", "Al", "Al", "Al", "Al", "Al", "Al", "O", "O", "O", "O", "O", "O", "O", "O", "Al", "Al", "Al", "Al", "Al", "Al", "Al", "Al", "O", "O", "O", "O", "O", "O", "O", "O", "O", "O", "O", "O", "O", "O", "O", "O", "Al", "Al", "Al", "Al", "Al", "Al", "Al", "Al", "O", "O", "O", "O", "O", "O", "O", "O", "Al", "Al", "Al", "Al", "Al", "Al", "Al", "Al", "O", "O", "O", "O", "O", "O", "O", "O", "O", "O", "O", "O", "O", "O", "O", "O", "Al", "Al", "Al", "Al", "Al", "Al", "Al", "Al", "O", "O", "O", "O", "O", "O", "O", "O", "Al", "Al", "Al", "Al", "Al", "Al", "Al", "Al", "O", "O", "O", "O", "O", "O", "O", "O", "Al", "Al", "Al", "Al", "Al", "Al", "Al", "Al", "Al", "Al", "Al", "Al", "Al", "Al", "Al", "Al", "Al", "Al", "Al", "Al", "Al", "Al", "Al", "Al", "Al", "Al", "Al", "Al", "Al", "Al", "Al", "Al", "Al", "Al", "Al", "Al", "Al", "Al", "Al", "Al", "Al", "Al", "Al", "Al", "Al", "Al", "Al", "Al", "Al", "Al", "Al", "Al"], "positions_angstrom": [[1.61, 4.013, 5.5], [1.61, 9.134, 5.5], [6.362, 4.013, 5.5], [6.362, 9.134, 5.5], [0.765, 1.453, 5.5], [0.765, 6.573, 5.5], [5.517, 1.453, 5.5], [5.517, 6.573, 5.5], [2.241, 0.559, 5.905], [2.241, 5.68, 5.905], [6.993, 0.559, 5.905], [6.993, 5.68, 5.905], [0.134, 3.12, 5.905], [0.134, 8.24, 5.905], [4.886, 3.12, 5.905], [4.886, 8.24, 5.905], [3.822, 4.595, 6.42], [3.822, 9.716, 6.42], [8.574, 4.595, 6.42], [8.574, 9.716, 6.42], [3.305, 2.035, 6.42], [3.305, 7.155, 6.42], [8.057, 2.035, 6.42], [8.057, 7.155, 6.42], [2.391, 3.477, 7.186], [2.391, 8.597, 7.186], [7.143, 3.477, 7.186], [7.143, 8.597, 7.186], [9.488, 0.916, 7.186], [9.488, 6.037, 7.186], [4.736, 0.916, 7.186], [4.736, 6.037, 7.186], [1.642, 0.176, 7.635], [1.642, 5.297, 7.635], [6.394, 0.176, 7.635], [6.394, 5.297, 7.635], [0.733, 2.736, 7.635], [0.733, 7.857, 7.635], [5.485, 2.736, 7.635], [5.485, 7.857, 7.635], [4.014, 1.002, 8.912], [4.014, 6.122, 8.912], [8.766, 1.002, 8.912], [8.766, 6.122, 8.912], [3.113, 3.562, 8.912], [3.113, 8.683, 8.912], [7.866, 3.562, 8.912], [7.866, 8.683, 8.912], [0.002, 2.791, 9.304], [0.002, 7.911, 9.304], [4.754, 2.791, 9.304], [4.754, 7.911, 9.304], [2.374, 0.23, 9.304], [2.374, 5.351, 9.304], [7.126, 0.23, 9.304], [7.126, 5.351, 9.304], [1.456, 1.672, 9.998], [1.456, 6.793, 9.998], [6.208, 1.672, 9.998], [6.208, 6.793, 9.998], [0.92, 4.233, 9.998], [0.92, 9.353, 9.998], [5.672, 4.233, 9.998], [5.672, 9.353, 9.998], [0.006, 0.56, 10.697], [0.003, 5.672, 10.698], [4.75, 0.556, 10.685], [4.753, 5.673, 10.695], [2.372, 3.119, 10.709], [2.378, 8.238, 10.693], [7.126, 3.112, 10.693], [7.128, 8.232, 10.679], [4.009, 2.347, 11.073], [4.01, 7.462, 11.069], [8.78, 2.349, 11.066], [8.781, 7.467, 11.053], [3.109, 4.904, 11.084], [3.109, 10.028, 11.07], [7.86, 4.908, 11.072], [7.862, 10.034, 11.061], [1.66, 3.199, 12.431], [1.677, 8.324, 12.404], [6.4, 3.161, 12.366], [6.396, 8.279, 12.347], [0.733, 0.644, 12.406], [0.747, 5.762, 12.404], [5.455, 0.631, 12.372], [5.456, 5.769, 12.398], [2.395, 4.988, 12.801], [2.379, 10.117, 12.775], [7.095, 4.992, 12.771], [7.113, 10.151, 12.748], [9.507, 2.443, 12.772], [9.535, 7.558, 12.733], [4.756, 2.417, 12.776], [4.762, 7.518, 12.763], [3.813, 3.851, 13.565], [3.833, 8.953, 13.524], [8.6, 3.875, 13.508], [8.611, 8.99, 13.447], [3.309, 1.286, 13.547], [3.337, 6.417, 13.576], [8.062, 1.331, 13.51], [8.065, 6.449, 13.483], [2.366, 2.762, 14.229], [2.384, 7.903, 14.205], [7.114, 2.831, 14.19], [7.132, 7.961, 14.068], [-0.014, 0.216, 14.164], [-0.027, 5.367, 14.171], [4.828, 0.143, 14.165], [4.829, 5.307, 14.268], [1.588, 4.546, 14.569], [1.618, 9.654, 14.548], [6.398, 4.493, 14.415], [6.43, 9.617, 14.395], [0.722, 1.966, 14.54], [0.728, 7.13, 14.48], [5.534, 1.91, 14.503], [5.626, 7.066, 14.595], [9.812, 2.018, 16.408], [2.965, 2.367, 16.999], [1.674, 4.686, 16.443], [7.422, 3.09, 17.018], [4.6, 4.759, 16.987], [2.952, 7.113, 16.88], [0.305, 7.539, 16.267], [8.448, 5.495, 16.917], [5.818, 7.151, 16.5], [4.361, 9.504, 16.837], [1.719, -0.384, 16.47], [8.252, 9.763, 16.792], [5.374, 1.722, 16.331], [0.18, -0.311, 19.027], [3.868, 0.628, 19.039], [1.563, 2.056, 19.109], [7.525, 1.297, 18.961], [5.307, 2.934, 18.94], [2.989, 4.43, 19.03], [0.93, 6.152, 18.83], [9.018, 3.743, 19.003], [6.693, 5.267, 18.919], [4.51, 6.805, 19.032], [2.414, 8.513, 19.033], [8.171, 7.59, 18.792], [6.058, 9.195, 18.878], [9.305, 1.728, 21.057], [3.456, 2.516, 21.057], [1.263, 4.091, 21.057], [7.111, 3.304, 21.057], [4.918, 4.879, 21.057], [2.725, 6.455, 21.057], [0.532, 8.03, 21.057], [8.574, 5.667, 21.057], [6.38, 7.242, 21.057], [4.187, 8.818, 21.057], [1.994, 0.153, 21.057], [7.842, 9.606, 21.057], [5.649, 0.94, 21.057], [0.166, -0.241, 23.051], [3.822, 0.546, 23.051], [1.628, 2.122, 23.051], [7.477, 1.334, 23.051], [5.284, 2.91, 23.051], [3.09, 4.485, 23.051], [0.897, 6.061, 23.051], [8.939, 3.698, 23.051], [6.746, 5.273, 23.051], [4.553, 6.848, 23.051], [2.359, 8.424, 23.051], [8.208, 7.636, 23.051], [6.015, 9.212, 23.051]]}, "notes_on_the_results": {"warnings": ["The first layer's atoms have moved sideways against one another by 0.6 Å in rms, so that layer has turned or rearranged under the rest of the film, and the results are for that structure. In PET-MAD this placing takes 0.71 J/m² to part, against a median of 0.75 for all 16."]}, "run_times": ["search of a film's placings with PET-MAD (172 atoms): 179 s on 16 vCPUs (Intel Xeon).", "r²SCAN+rVV10 relaxation of a slab, 5 runs (52 to 172 atoms): 38 to 683 s each on 16 vCPUs (AMD EPYC).", "r²SCAN+rVV10 levels of a slab (172 atoms): 62 s on 16 vCPUs (AMD EPYC)."]}